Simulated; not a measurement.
{"formula": "NaBa2CeSe4", "space_group": "P2/m", "property": "magnetic ground state among collinear orders", "method": {"name": "r²SCAN+rVV10", "program": "dft", "known_error": "On compounds of Ce, Yb and the actinides in our tests, it told rightly whether a magnet has a net moment or is an antiferromagnet in 29 of 41, and gave moments to 30 of 43 that have no magnetic order. Its competing phases and elements may have used any of our builds. Put on one zero, their energies agreed within 0.13 meV per atom in nine of ten, but about one magnetic run in fifty ended in another state."}, "notes": ["The moments are spins alone, and a site's is that within a sphere whose radius is about 0.4 of its atom's shortest bond.", "r²SCAN leaves the 4f electron of trivalent Ce at the Fermi level, which can make an insulator a metal. A partly filled 4f shell has several states in r²SCAN, and a calculation can end in one that is up to 0.1 eV per atom above the lowest.", "Beside the open 4f shell of trivalent Ce, Eu or Yb, the gap in r²SCAN+rVV10 usually opens at the 4f levels, and was 4 to 8 times too narrow in our tests on five oxides.", "The moment on Ce is the spin alone, without the orbital moment, which opposes the spin and is usually larger."], "caution": "Some of these results are doubtful; see the notes after them.", "structure": {"cell": {"a": 7.719, "b": 4.493, "c": 7.689, "beta": 108.92}, "sites": [["Na", "1a", 0, 0, 0], ["Ba", "1e", 0.5, 0.5, 0], ["Ba", "1g", 0.5, 0, 0.5], ["Ce", "1f", 0, 0.5, 0.5], ["Se", "2m", 0.2246, 0, 0.7368], ["Se", "2n", 0.2296, 0.5, 0.2549]], "relaxed_in": "r²SCAN+rVV10", "starting_structure": "a calculated one from the Alexandria database"}, "values": {"magnetic_order": "ferromagnetic", "kind_of_order_is_decided_in_this_method": false, "net_moment_μB_per_formula_unit": 1.0, "magnetisation_T": 0.046, "site_moments_μB": {"Ce": 1.02}, "list_of_orders": [{"order": "spins opposed in all of the Ce–Ce pairs at 4.49 Å, none at 7.69 Å and none at 7.72 Å", "energy_meV_per_magnetic_atom": -0.3}, {"order": "spins opposed in all of the Ce–Ce pairs at 4.49 Å, none at 7.69 Å and all at 7.72 Å", "energy_meV_per_magnetic_atom": -0.2}, {"order": "spins opposed in all of the Ce–Ce pairs at 4.49 Å, all at 7.69 Å and all at 7.72 Å", "energy_meV_per_magnetic_atom": -0.1}, {"order": "spins opposed in all of the Ce–Ce pairs at 4.49 Å, all at 7.69 Å and none at 7.72 Å", "energy_meV_per_magnetic_atom": -0.1}, {"order": "parallel spins", "energy_meV_per_magnetic_atom": 0}]}, "ground_state": {"method": "r²SCAN+rVV10", "program": "dft", "energy_above_hull_meV_per_atom": 53}, "notes_on_the_results": {"notes": ["By their coarse meshes of k-points, the list's energies can be several meV off.", "The lowest orders that were compared lie within 1 meV per magnetic atom of each other, so in this method the crystal would order only below about 10 K, if at all, unless other pairs of spins couple more strongly.", "The magnetic order is undecided, since the lowest states are too close to rank with confidence. One of them has opposed spins and no net moment, and the values are for another.", "No state is clearly lower than this one, of those found from nine collinear starts. The list's distances and energies, per Ce, are from rougher runs with fewer k-points, on the structure relaxed from parallel spins. With the full k-points, and relaxed only where that promised a gain, the best other state lies 0.2 meV per Ce lower. That is so slight that parallel spins are shown by convention. The gap depends on the order: in r²SCAN+rVV10 and on the same k-points, another state, with opposed spins and no net moment, has a gap that is 0.07 eV wider. The list leaves out further states, from 0.0 up."]}}